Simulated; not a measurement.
{"formula": "CrMoSiO6", "space_group": "P4_2nm", "property": "Bader charges", "method": {"name": "r²SCAN+U (U = 1 eV on Cr and 2.7 eV on Mo), with Bader's analysis of the density", "program": "our DFT code", "known_error": "In our tests on over 100 crystals, our DFT code's and VASP's mean charges of an element differed by 0.01 e in the median, and by about 0.3 e at most, in perchlorates, where our DFT code's match a calculation with all the electrons."}, "notes": ["A Bader charge is not an oxidation state: in a salt it's usually smaller, and in an alloy it also counts how the atoms share the space.", "Our own script averages the atoms' charges, and gives any maximum of the density on a bond between two like atoms of a non-metal or metalloid to those atoms.", "The remaining notes are on the crystal's structure and ground state.", "The gap in r²SCAN+U may be too narrow, but a U on Mo or W can also open a gap in a crystal that is really a metal.", "r²SCAN+U can choose the wrong magnetic order, or give one to a crystal that really has none."], "values": {"mean_charges_e": {"Cr": 1.93, "Mo": 2.68, "Si": 3.33, "O": -1.32}, "mean_basin_volumes_Å3": {"Cr": 7.5, "Mo": 9.2, "Si": 2.6, "O": 11.1}}, "structure": {"cell": {"a": 4.44, "c": 8.721}, "sites": [["Cr", "2a", 0, 0, 0], ["Mo", "2a", 0, 0, 0.3297], ["Si", "2a", 0, 0, 0.6632], ["O", "4c", 0.1881, 0.1881, 0.5087], ["O", "4c", 0.1908, 0.1908, 0.816], ["O", "4c", 0.2159, 0.2159, 0.1623]], "relaxed_in": "r²SCAN+U (U = 1 eV on Cr and 2.7 eV on Mo)", "starting_structure": "a calculated one from the Alexandria database"}, "ground_state": {"method": "r²SCAN+U", "program": "our DFT code", "energy_above_hull_meV_per_atom": 70, "magnetic_order": "antiferromagnetic"}, "run_times": {"this_property": ["Our DFT code, r²SCAN+U single point with Bader charges (18 atoms, 216 k-points, spin-polarised): 30 s on 16 vCPUs (AMD EPYC)."]}}